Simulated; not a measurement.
{"formula": "Na2Li2ZnTeO6", "space_group": "C2", "property": "band gap", "method": {"name": "HSE06, without phonons or spin–orbit coupling, but for the values that name the coupling", "program": "dft", "known_error": "In our tests on crystals other than halides to which it gave 4 to 6 eV, HSE06 missed 14 measured band gaps by 0.4 eV on average, nearly always too narrow, and 28 edges of absorption by as much, either way."}, "notes": ["HSE06's band edges were sought on its k-mesh, at points where the ground state's bands lie at or near their edges, and where its own levels pointed to a narrower gap. So a place that symmetry doesn't fix is usually taken from those bands, and is only rough.", "The change that spin–orbit coupling makes to the gap is from HSE06 made self-consistent with it.", "Coordinates of k are in the reciprocal axes of the conventional cell."], "structure": {"cell": {"a": 5.3, "b": 9.184, "c": 5.399, "beta": 106.73}, "sites": [["Na", "2a", 0, 0, 0], ["Na", "2a", 0, 0.3159, 0], ["Li", "2a", 0, 0.6414, 0], ["Li", "2b", 0, 0.1734, 0.5], ["Zn", "2b", 0, 0.8376, 0.5], ["Te", "2b", 0, 0.5056, 0.5], ["O", "4c", 0.2024, 0.6575, 0.7219], ["O", "4c", 0.2219, 0.3539, 0.701], ["O", "4c", 0.2345, 0.5065, 0.2832]], "relaxed_in": "r²SCAN", "starting_structure": "a calculated one from the Open Quantum Materials Database"}, "values": {"band_gap_eV": 4.44, "gap_type": "indirect", "valence_top_at": "near k = (0.43, 0.98, −0.34)", "conduction_bottom_at": "Γ", "least_direct_gap_eV": 4.58, "least_direct_gap_at": "Γ", "band_gap_with_spin_orbit_eV": 4.44, "least_direct_gap_with_spin_orbit_eV": 4.59}, "ground_state": {"method": "r²SCAN", "program": "dft", "energy_above_hull_meV_per_atom": 0, "band_gap_eV": 3.25, "band_gap_with_spin_orbit_eV": 3.25, "magnetic_order": "none"}, "run_times": {"this_property": ["HSE06 single point with band energies, 2 runs (12 atoms): 8 s (36 k-points, bands at 4 k-points) and 10 s (30 k-points, bands at 1 k-point) on 16 vCPUs.", "HSE06+SOC single point with band energies (12 atoms, 30 k-points, bands at 1 k-point): 81 s on 16 vCPUs (Intel Xeon).", "Together these used 26 vCPU-minutes."]}}